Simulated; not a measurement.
{"formula": "CaPd3Al", "space_group": "Cm", "property": "optical response and colour of a metal", "method": {"name": "r²SCAN", "program": "dft", "known_error": "In our tests on 21 metals, its reflectance near 633 nm missed the measured one by 4 percentage points in the median, but by 19 to 28 in copper, TiN and AuAl₂, and in an earlier test by 38 in VN."}, "notes": ["The spectrum is that of independent particles, without local fields or spin–orbit coupling. The free electrons' damping isn't calculated, but taken as 0.1 eV. The transitions between bands are smeared by 0.1 eV, and their lifetimes, which would smooth peaks and dips, are left out.", "A reflectance is a flat surface's at normal incidence, and the colour is that of its mirror reflection in daylight. They and ε are means over polarisations. The film is free-standing and has that mean ε, and the sunlight is AM1.5G. The sphere is far smaller than the wavelength, and a value for a range is a mean over photon energy.", "The lowest plasmon is taken as the first energy at which ε₁ rises through zero with an ε₂ under 2, or under 5 if that zero is sharp. The strongest peak of energy loss can lie far higher. Over 8 eV ε₁ often grazes zero, so the plasmon can be many eV wide, and another zero could have counted. Its energy hasn't been tested against measurement."], "values": {"unscreened_plasma_energy_of_free_electrons_eV": 3.93, "least_unscreened_plasma_energy_over_polarisations_eV": 3.33, "polarisation_of_plasmon_and_onset": "in the direction in which the crystal conducts best", "lowest_plasmon_eV": 9.92, "interband_onset_eV": null, "reflectance_percent": {"450 nm": 50, "550 nm": 53, "633 nm": 56, "650 nm": 57}, "permittivity_at_633_nm": {"ε1": -4.8, "ε2": 15}, "interband_ε2": {"0.5 eV": 56, "0.75 eV": 38, "1 eV": 32, "1.25 eV": 27, "1.5 eV": 22, "2 eV": 15, "3 eV": 9.9, "5 eV": 5.2}, "plasmonic_quality_−ε1/ε2_at_633_nm": 0.32, "colour_CIELAB": {"L*": 78, "a*": 1, "b*": 4, "C*": 4}, "sunlight_absorbed_by_an_opaque_piece_percent": 41, "daylight_through_a_10_nm_film_percent": 32, "width_of_hyperbolic_range_eV": 0.0, "absorption_of_a_small_sphere_in_water_um2_per_um3": {"400 to 700 nm": 22, "700 to 1350 nm": 5.5}, "mean_interband_ε2_from_800_to_2500_nm": 34}, "structure": {"cell": {"a": 9.935, "b": 5.743, "c": 7.691, "beta": 124.84}, "sites": [["Ca", "2a", 0, 0, 0], ["Ca", "2a", 0.0927, 0, 0.5666], ["Pd", "2a", 0.4124, 0, 0.9496], ["Pd", "2a", 0.5891, 0, 0.5344], ["Pd", "4b", 0.328, 0.2415, 0.1817], ["Pd", "4b", 0.3614, 0.2368, 0.5905], ["Al", "2a", 0.6272, 0, 0.8783], ["Al", "2a", 0.6792, 0, 0.2876]], "relaxed_in": "r²SCAN", "starting_structure": "a calculated one from the Alexandria database"}, "ground_state": {"method": "r²SCAN", "program": "dft", "energy_above_hull_meV_per_atom": 84, "magnetic_order": "none"}, "notes_on_the_results": {"notes": ["The free electrons' plasma energy is 3.93 eV (4.8 nearly perpendicular to the ab plane, 3.4 along b and 3.3 at 3° from a). The plasmon is given for light polarised in the direction in which the crystal conducts best. That polarisation's ε₁ first rises through zero at 8.01 eV, but with an ε₂ of 2.5 that is too damped to count as a plasmon. With such a loss a zero counts only if its width is under a fifth of its energy, and this one's width is 4.31 eV. The lowest zero that is sharp, or has little loss, is the plasmon at 9.92 eV.", "For light polarised in the direction in which the crystal conducts best, the ε₂ of the transitions between bands is already over 1 at 0.3 eV, the lowest energy that is looked at, so no onset is given. A clear window, in which it stays under 1 just above the plasmon, is looked for only where the plasmon lies under 5 eV.", "At 633 nm, depending on the polarisation, the reflectance runs from 52 to 61%, a contrast of 10 points by the unrounded values.", "The absorption of a small sphere of it in water has no strong, clear peak between 0.5 and 5 eV, but rises to 83 μm² per μm³ by 5 eV. The sphere's plasmon needs ε₁ near −3.5 and a small ε₂.", "From 6.47 eV to 8 eV, the highest that is looked at, ε₁ is negative for one polarisation and positive for another, and that is the widest of several such stretches. But to count as hyperbolic it has to be larger in size than ε₂ in both, and no such range is 0.05 eV wide. Within that stretch it comes nearest at 7.68 eV, where ε is −0.50 + 2.8i perpendicular to the bc plane and 0.25 + 3.3i along b."]}, "run_times": {"this_property": ["r²SCAN single point with independent-particle optics (10 atoms, 360 k-points, 180-point k-mesh for the optics, 161 bands, k·p interpolation between the k-points): 49 s on 16 vCPUs (AMD EPYC)."]}}